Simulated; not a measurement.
{"formula": "HoZn", "space_group": "Pm-3m", "property": "plasma frequency and Fermi velocity", "method": {"name": "r²SCAN", "program": "Our DFT code and BoltzTraP2 26.3.1", "known_error": "In our tests on 28 metals, its plasma frequencies missed the measured ones by 13% in the median and were mostly too high, most of all in the magnets Fe and FeSn, at 1.7 and 2.6 times the measured."}, "notes": ["BoltzTraP2 interpolated the bands from 408 irreducible k-points. The sums over the Fermi surface are at 300 K, without spin–orbit coupling. The plasma frequency is Drude's, unscreened. All electrons are taken to have one mean free path λ, which isn't calculated. Correlations that make electrons heavier are left out.", "The remaining notes are on the crystal's structure and ground state.", "Ho is calculated as trivalent, with its 4f electrons held in the core, so their moment and levels are left out. Its PAW file is pslibrary's, regenerated with an added f projector that was set by agreement with VASP."], "values": {"plasma_frequency_eV": 4.45, "rms_fermi_velocity_1e5_m_per_s": 4.09, "resistivity_times_mean_free_path_1e-16_ohm_m2": 11.4}, "structure": {"cell": {"a": 3.526}, "sites": [["Ho", "1a", 0, 0, 0], ["Zn", "1b", 0.5, 0.5, 0.5]], "relaxed_in": "r²SCAN", "starting_structure": "a measured one from the Crystallography Open Database"}, "ground_state": {"method": "r²SCAN", "program": "our DFT code", "energy_above_hull_meV_per_atom": 0, "magnetic_order_without_4f_moments": "none"}, "notes_on_the_results": {"notes": ["On their own k-mesh, these sums have 0.99 states per eV and atom at the Fermi level."]}, "run_times": {"this_property": ["Our DFT code, r²SCAN single point with band energies, 5 runs (2 atoms, 11×11×11 k-mesh): from 6 s (bands at 84 k-points) to 9 s (bands at 320 k-points) on 4 vCPUs (AMD EPYC), summing to 35 s.", "BoltzTraP2, band interpolation and Boltzmann transport, 3 runs (2 atoms, 3 bands): from 7 s (168 irreducible k-points) to 9 s (408 irreducible k-points) on 4 vCPUs (Intel Xeon), summing to 24 s.", "Together these used 3.9 vCPU-minutes."]}}